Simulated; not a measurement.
{"fragment": "Cu(P(CH3)3)", "formula": "CuPC3H9", "covered_by": "Al*, 16 in the cell, or 10.9 a nm²", "face": "θ-CuAl₂(001)", "about": "Part of a network of reactions for the thermal atomic layer deposition of CuAl2 on itself. The slab was cut from the crystal at rev-vdW-DF2's lattice (a = 6.044, c = 4.870 Å), and is 7.1 Å thick, with its lowest 55% of atoms held and Al outermost. In rev-vdW-DF2 it had the lowest surface energy of 29 endings of 9 low-index faces that aren't polar, each in its smallest cell, at chemical potentials midway between those of the film's equilibria with its two neighbouring solids. In rev-vdW-DF2's tests of this slab with Cl, CO and an adatom, a finer k-mesh than the energies' moved an energy of adsorption by up to 0.07 eV (5.8%), a wider cell (where the site was the same) by 0.02 eV (1.8%), and more held layers by 0.10 eV (8.0%), where the percentages are of those energies' mean size. The film is taken to be this form of the crystal, though it may grow in another, or be amorphous.", "method": "Plane-wave PAW DFT in our DFT code. rev-vdW-DF2 made the structures and vibrations, from starts that learned potentials proposed, and r²SCAN+rVV10, optB88-vdW and RPBE are single points on those structures. optB88-vdW is close kin to rev-vdW-DF2, so their agreement shows little. RPBE has no dispersion, so it binds large fragments too weakly, to the slab and to each other. A star marks what is adsorbed. Energies are electronic, with no zero-point energy unless they say so. PET-MAD ran with D3 dispersion. The slab is Al64Cu24, with its lowest 48 atoms held, in a cell of 1.46 nm² by 27.5 Å, with a dipole correction. Its k-mesh is 3×3 for structures and 3×3 for energies, which are extrapolated from a Gaussian smearing of 0.2 eV. Each energy had a search for lower electronic states. rev-vdW-DF2's also tested for a magnet, and the other methods have spin only where it found one. In a bond or a structure the slab's atoms are marked (s) and the layer's (l), and z is from the slab's highest atom under the layer alone. Atoms count as bonded within 1.22 times the sum of their covalent radii plus 0.1 Å, and hollows of different stacking aren't told apart. Wavenumbers are with the slab held still, so by the reduced mass the stretch of a bond to one of its atoms is too low, by up to about half where that atom is much the lighter. The layer is held still too, so the stretch of a heavy atom's bond to one of its light atoms can be several times too low. The layer serves as the surface. Its atoms stay near their places in the lowest arrangement found in which all touch the slab, and none of the slab's moves by over about 1.8 Å. Each energy is taken against that layer alone. Whatever the equation names is added to the whole layer. Whether such a layer would form, or last at a process's temperature, isn't tested here.", "the_layer_alone_in_rev-vdW-DF2": {"copies_by_their_bonds": {"Al to 4 Al and 1 Cu": 8, "Al to 2 Al": 4, "Al to 1 Al": 2, "Al to 3 Al": 2}, "contacts_of_bonding_length_between_copies": {"Al–Al": 25}}, "known_errors": ["Against 9 binding energies of H, O and small molecules on Ru, Rh and Ir, derived from measurements, the mean absolute error was 0.33 eV (29% of the mean size) in rev-vdW-DF2, 0.49 (43%) in r²SCAN+rVV10, 0.33 (29%) in optB88-vdW and 0.29 (25%) in RPBE. In rev-vdW-DF2, all of them were too strong. RPBE's error is mostly that of NH₃ and two alkanes, which it binds too weakly or not at all. In rev-vdW-DF2, 7 differences between them of over 0.2 eV (0.61 on average) were 25% off, and 100% had the right sign. So rev-vdW-DF2 missed our pass mark (0.2 eV and 25%, with differences under 50% off and 85% right in sign). Trends between faces are barely tested. No measured case had a halogen, a precursor or a large ligand, or was on Mo or a compound.", "In all 26 whole reactions that were checked against tabulated enthalpies (of metal halides, carbonyls and RuO₄), all four methods put the way from the gaseous precursor to the film too far uphill, by a mean 1.6 to 1.9 eV a molecule (47% to 57% of the mean size). Their spread doesn't show this error, and how it's shared among the steps is unknown.", "That check is of clean faces. Among spectators only two values were checked, water's binding among O on Ru and CO's barrier to burning among O on Rh (with 0.44 of a layer, against the measured 0.5), and the mean absolute error was 0.18 eV (20% of the mean size) in rev-vdW-DF2, 0.33 (37%) in r²SCAN+rVV10, 0.18 (21%) in optB88-vdW and 0.27 (30%) in RPBE. These are too few for a pass.", "A lower arrangement may exist. A fragment that is no step's reactant has seldom had such a start.", "Of 161 random states and tops on covered faces, a search twice as long from another seed found one lower by over 0.1 eV for 29 (18%), by 1.12 eV at most, and only a higher one for 25. It found one for 1 of the 2 that had none.", "In 14 random cases with no spin in the narrower cells, VASP's r²SCAN+rVV10 gave the saddles' heights over their two ends within 0.008 eV of this program's on average (1.0% of their mean size), and 0.04 eV at worst."], "search": "The learned potential PET-MAD relaxed 112 starts, and then 96 changes to the lowest. Another learned potential relaxed the lowest again, with more starts. DFT relaxed 5 of the proposed structures.", "reaction": "Cu(solid) + 3 CH4(g) + PH3(g) → Cu(P(CH3)3)* + 3 H2(g)", "its_energy_eV": {"covered": {"rev-vdW-DF2": -0.36, "r²SCAN+rVV10": -0.41, "optB88-vdW": -0.38, "RPBE": 0.73, "range": "1.14 eV, 243% of their mean size (0.05 eV without RPBE)", "signs": "differ, but only by RPBE's"}, "clean": {"rev-vdW-DF2": 0.05, "r²SCAN+rVV10": 0.09, "optB88-vdW": 0.03, "RPBE": 0.85}}, "rise_from_the_clean_face_eV": {"rev-vdW-DF2": -0.41, "r²SCAN+rVV10": -0.5, "optB88-vdW": -0.41, "RPBE": -0.12, "range": "0.38 eV, 106% of their mean size (0.09 eV without RPBE)", "signs": "agree"}, "in_rev-vdW-DF2": {"bonded": "Cu to 5 Al", "bonded_on_the_clean_face": "Cu to 4 Al and 1 Cu", "bonds_to_the_slab_Å": {"Cu1–Al(l)": [2.51, 2.51], "Cu1–Al(s)": [2.53, 2.57, 2.59]}, "own_bonds_Å": {"Cu1–P6": 2.27, "C2–P6": 1.83, "P6–C7": 1.83, "P6–C11": 1.83}, "bader_charge_e": -0.84, "bader_charges_e": {"Cu1": -0.98, "C2": -0.53, "P6": 1.53, "C7": -0.53, "C11": -0.53}, "work_function_eV": {"the_layer_alone": 4.33, "with_it": 3.74}, "wavenumbers_cm-1": "33 44 70 95 102 136 157 169 195 209 212 223 250 257 327 645 705 709 770 821 825 928 930 933 1263 1265 1285 1393 1397 1400 1409 1409 1419 2927 2931 2932 3009 3013 3015 3016 3021 3021", "structure_Å": "Cu1 0.00 0.00 1.78; C2 0.18 1.89 4.80; H3 -0.76 2.39 4.54; H4 0.25 1.81 5.90; H5 1.01 2.50 4.43; P6 0.24 0.23 4.03; C7 1.72 -0.48 4.85; H8 1.81 -1.54 4.60; H9 2.62 0.04 4.50; H10 1.64 -0.37 5.95; C11 -1.12 -0.65 4.88; H12 -2.09 -0.20 4.60; H13 -1.13 -1.70 4.56; H14 -1.00 -0.60 5.98; Al(s) 1.63 -0.14 -0.15; Al(s) -1.31 -1.35 0.00; Al(s) -0.27 1.84 0.01; Al(l) -2.38 0.71 1.42; Al(l) 0.88 -2.33 1.48"}, "run_times": ["a search for a fragment's layers with the learned potential PET-MAD (116 atoms): 3,541 s on 16 vCPUs (AMD EPYC).", "anneals by molecular dynamics, and relaxations with a learned potential, and not DFT (104 atoms): 121 s on one shared H100.", "relaxations with a learned potential, and not DFT, 2 runs (104 to 118 atoms): 1 to 34 s each on one shared H100.", "rev-vdW-DF2 relaxation of a slab in our DFT code, 5 runs (104 atoms): 73 to 78 s each on 16 vCPUs (AMD EPYC).", "rev-vdW-DF2 single point on a slab in our DFT code, with a search for lower electronic states, 5 runs (104 to 118 atoms): 44 to 649 s each on 16 vCPUs (AMD EPYC, Intel Xeon).", "a search for a fragment's poses with the learned potential PET-MAD (118 atoms): 1,194 s on 16 vCPUs (Intel Xeon).", "rev-vdW-DF2 relaxation of a slab in our DFT code, 5 runs (118 atoms): 306 to 625 s each on 32 vCPUs (AMD EPYC, Intel Xeon).", "r²SCAN+rVV10 single point on a slab in our DFT code, with a search for lower electronic states, 2 runs (104 to 118 atoms): 231 to 394 s each on 16 vCPUs (Intel Xeon).", "optB88-vdW single point on a slab in our DFT code, with a search for lower electronic states, 2 runs (104 to 118 atoms): 81 to 133 s each on 16 vCPUs (Intel Xeon).", "RPBE single point on a slab in our DFT code, with a search for lower electronic states, 2 runs (104 to 118 atoms): 66 to 89 s each on 16 vCPUs (AMD EPYC, Intel Xeon).", "rev-vdW-DF2 force constants of an adsorbate by finite differences in our DFT code, 3 runs (118 atoms): 891 to 3,075 s each on 16 vCPUs (AMD EPYC, Intel Xeon)."]}